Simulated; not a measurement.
{"formula": "CaP2O6", "space_group": "Cc", "property": "electric field gradients and quadrupole couplings", "method": {"name": "r²SCAN", "program": "dft", "known_error": "In our tests on 74 crystals, 83 quadrupole couplings of various elements lay typically 10% from the measured ones, and within 25% four times in five, though small ones can be far off."}, "notes": ["The gradients are for atoms at rest. Vzz is the tensor's principal value of largest size. A coupling is the size of eQVzz/h, for the isotope's tabulated quadrupole moment Q (Stone, IAEA, INDC(NDS)-0833, 2021). A site's number counts its element's sites in the structure's order.", "The remaining notes are on the crystal's structure and ground state.", "A real form can lie above another if it is made at high pressure or temperature. DFT can also misrank two forms, as r²SCAN puts rutile above anatase, and hcp Co above bcc.", "The gap in r²SCAN is typically 20 to 30% too narrow, by our tests."], "values": {"sites": {"Ca1": {"Vzz_1e21_V_per_m2": 3.02, "asymmetry": 0.65, "isotope": "43Ca", "quadrupole_coupling_size_MHz": 2.98, "highest_NQR_line_MHz": 0.61}, "Ca2": {"Vzz_1e21_V_per_m2": 3.62, "asymmetry": 0.36, "isotope": "43Ca", "quadrupole_coupling_size_MHz": 3.57, "highest_NQR_line_MHz": 0.755}, "Ca3": {"Vzz_1e21_V_per_m2": 3.59, "asymmetry": 0.45, "isotope": "43Ca", "quadrupole_coupling_size_MHz": 3.54, "highest_NQR_line_MHz": 0.743}, "Ca4": {"Vzz_1e21_V_per_m2": 3.56, "asymmetry": 0.43, "isotope": "43Ca", "quadrupole_coupling_size_MHz": 3.51, "highest_NQR_line_MHz": 0.738}, "P1": {"Vzz_1e21_V_per_m2": -6.75, "asymmetry": 0.71}, "P2": {"Vzz_1e21_V_per_m2": -6.64, "asymmetry": 0.75}, "P3": {"Vzz_1e21_V_per_m2": -7.63, "asymmetry": 0.59}, "P4": {"Vzz_1e21_V_per_m2": -7.49, "asymmetry": 0.63}, "P5": {"Vzz_1e21_V_per_m2": -6.63, "asymmetry": 0.79}, "P6": {"Vzz_1e21_V_per_m2": -6.75, "asymmetry": 0.67}, "P7": {"Vzz_1e21_V_per_m2": -7.4, "asymmetry": 0.63}, "P8": {"Vzz_1e21_V_per_m2": -7.65, "asymmetry": 0.67}, "O1": {"Vzz_1e21_V_per_m2": 15.2, "asymmetry": 0.05, "Vzz_axis": "towards a neighbouring P", "isotope": "17O", "quadrupole_coupling_size_MHz": 9.42, "highest_NQR_line_MHz": 2.82}, "O2": {"Vzz_1e21_V_per_m2": 13.4, "asymmetry": 0.47, "Vzz_axis": "at 24° to its shortest bond (to P)", "isotope": "17O", "quadrupole_coupling_size_MHz": 8.29, "highest_NQR_line_MHz": 2.39}, "O3": {"Vzz_1e21_V_per_m2": 7.91, "asymmetry": 0.23, "Vzz_axis": "towards a neighbouring P", "isotope": "17O", "quadrupole_coupling_size_MHz": 4.9, "highest_NQR_line_MHz": 1.45}, "O4": {"Vzz_1e21_V_per_m2": 7.79, "asymmetry": 0.24, "Vzz_axis": "towards a neighbouring P", "isotope": "17O", "quadrupole_coupling_size_MHz": 4.82, "highest_NQR_line_MHz": 1.43}, "O5": {"Vzz_1e21_V_per_m2": 8.09, "asymmetry": 0.29, "Vzz_axis": "towards a neighbouring P", "isotope": "17O", "quadrupole_coupling_size_MHz": 5.01, "highest_NQR_line_MHz": 1.48}, "O6": {"Vzz_1e21_V_per_m2": 8.12, "asymmetry": 0.07, "Vzz_axis": "towards a neighbouring P", "isotope": "17O", "quadrupole_coupling_size_MHz": 5.03, "highest_NQR_line_MHz": 1.51}, "O7": {"Vzz_1e21_V_per_m2": 14.8, "asymmetry": 0.12, "Vzz_axis": "at 15° to its shortest bond (to P)", "isotope": "17O", "quadrupole_coupling_size_MHz": 9.18, "highest_NQR_line_MHz": 2.75}, "O8": {"Vzz_1e21_V_per_m2": 7.98, "asymmetry": 0.25, "Vzz_axis": "towards a neighbouring P", "isotope": "17O", "quadrupole_coupling_size_MHz": 4.94, "highest_NQR_line_MHz": 1.46}, "O9": {"Vzz_1e21_V_per_m2": 8.18, "asymmetry": 0.3, "Vzz_axis": "towards a neighbouring P", "isotope": "17O", "quadrupole_coupling_size_MHz": 5.06, "highest_NQR_line_MHz": 1.49}, "O10": {"Vzz_1e21_V_per_m2": 8.0, "asymmetry": 0.36, "Vzz_axis": "towards a neighbouring P", "isotope": "17O", "quadrupole_coupling_size_MHz": 4.95, "highest_NQR_line_MHz": 1.45}, "O11": {"Vzz_1e21_V_per_m2": 8.18, "asymmetry": 0.03, "Vzz_axis": "towards a neighbouring P", "isotope": "17O", "quadrupole_coupling_size_MHz": 5.06, "highest_NQR_line_MHz": 1.52}, "O12": {"Vzz_1e21_V_per_m2": 13.6, "asymmetry": 0.41, "Vzz_axis": "at 24° to its shortest bond (to P)", "isotope": "17O", "quadrupole_coupling_size_MHz": 8.44, "highest_NQR_line_MHz": 2.46}, "O13": {"Vzz_1e21_V_per_m2": 13.2, "asymmetry": 0.51, "Vzz_axis": "at 25° to its shortest bond (to P)", "isotope": "17O", "quadrupole_coupling_size_MHz": 8.16, "highest_NQR_line_MHz": 2.34}, "O14": {"Vzz_1e21_V_per_m2": 14.5, "asymmetry": 0.15, "Vzz_axis": "at 16° to its shortest bond (to P)", "isotope": "17O", "quadrupole_coupling_size_MHz": 8.96, "highest_NQR_line_MHz": 2.68}, "O15": {"Vzz_1e21_V_per_m2": 7.95, "asymmetry": 0.18, "Vzz_axis": "towards a neighbouring P", "isotope": "17O", "quadrupole_coupling_size_MHz": 4.92, "highest_NQR_line_MHz": 1.47}, "O16": {"Vzz_1e21_V_per_m2": 7.74, "asymmetry": 0.19, "Vzz_axis": "towards a neighbouring P", "isotope": "17O", "quadrupole_coupling_size_MHz": 4.79, "highest_NQR_line_MHz": 1.43}, "O17": {"Vzz_1e21_V_per_m2": 8.35, "asymmetry": 0.21, "Vzz_axis": "towards a neighbouring P", "isotope": "17O", "quadrupole_coupling_size_MHz": 5.17, "highest_NQR_line_MHz": 1.54}, "O18": {"Vzz_1e21_V_per_m2": 8.11, "asymmetry": 0.02, "Vzz_axis": "towards a neighbouring P", "isotope": "17O", "quadrupole_coupling_size_MHz": 5.02, "highest_NQR_line_MHz": 1.51}, "O19": {"Vzz_1e21_V_per_m2": 14.5, "asymmetry": 0.22, "Vzz_axis": "at 17° to its shortest bond (to P)", "isotope": "17O", "quadrupole_coupling_size_MHz": 8.96, "highest_NQR_line_MHz": 2.66}, "O20": {"Vzz_1e21_V_per_m2": 7.86, "asymmetry": 0.31, "Vzz_axis": "towards a neighbouring P", "isotope": "17O", "quadrupole_coupling_size_MHz": 4.87, "highest_NQR_line_MHz": 1.43}, "O21": {"Vzz_1e21_V_per_m2": 7.93, "asymmetry": 0.31, "Vzz_axis": "towards a neighbouring P", "isotope": "17O", "quadrupole_coupling_size_MHz": 4.91, "highest_NQR_line_MHz": 1.45}, "O22": {"Vzz_1e21_V_per_m2": 7.97, "asymmetry": 0.26, "Vzz_axis": "towards a neighbouring P", "isotope": "17O", "quadrupole_coupling_size_MHz": 4.94, "highest_NQR_line_MHz": 1.46}, "O23": {"Vzz_1e21_V_per_m2": 8.24, "asymmetry": 0.14, "Vzz_axis": "towards a neighbouring P", "isotope": "17O", "quadrupole_coupling_size_MHz": 5.1, "highest_NQR_line_MHz": 1.52}, "O24": {"Vzz_1e21_V_per_m2": 13.5, "asymmetry": 0.47, "Vzz_axis": "at 25° to its shortest bond (to P)", "isotope": "17O", "quadrupole_coupling_size_MHz": 8.35, "highest_NQR_line_MHz": 2.41}}}, "structure": {"cell": {"a": 13.694, "b": 20.015, "c": 6.757, "beta": 94.62}, "sites": [["Ca", "4a", 0, 0.0526, 0], ["Ca", "4a", -0.0005, 0.432, 0.508], ["Ca", "4a", 0.2429, 0.3096, 0.5157], ["Ca", "4a", 0.2569, 0.1919, 0.9923], ["P", "4a", 0.0733, 0.2939, 0.1738], ["P", "4a", 0.0854, 0.1681, 0.6642], ["P", "4a", 0.1696, 0.0703, 0.3736], ["P", "4a", 0.1854, 0.4452, 0.8353], ["P", "4a", 0.3173, 0.445, 0.1964], ["P", "4a", 0.3497, 0.0674, 0.6288], ["P", "4a", 0.4196, 0.1774, 0.3646], ["P", "4a", 0.4368, 0.3131, 0.8367], ["O", "4a", 0.0163, 0.2299, 0.2362], ["O", "4a", 0.0295, 0.3059, 0.951], ["O", "4a", 0.0558, 0.3516, 0.3047], ["O", "4a", 0.0768, 0.146, 0.873], ["O", "4a", 0.1029, 0.0159, 0.2922], ["O", "4a", 0.109, 0.4895, 0.9065], ["O", "4a", 0.1126, 0.1048, 0.5414], ["O", "4a", 0.1565, 0.2236, 0.6451], ["O", "4a", 0.1522, 0.3902, 0.6963], ["O", "4a", 0.1785, 0.2745, 0.1696], ["O", "4a", 0.2069, 0.1196, 0.2351], ["O", "4a", 0.2505, 0.4124, 0.0183], ["O", "4a", 0.2586, 0.0347, 0.502], ["O", "4a", 0.2658, 0.4856, 0.7288], ["O", "4a", 0.3183, 0.1124, 0.7867], ["O", "4a", 0.3172, 0.4007, 0.3732], ["O", "4a", 0.3396, 0.2787, 0.8297], ["O", "4a", 0.3515, 0.2301, 0.4209], ["O", "4a", 0.4037, 0.1073, 0.4674], ["O", "4a", 0.4174, 0.0121, 0.6981], ["O", "4a", 0.4175, 0.4629, 0.1406], ["O", "4a", 0.4217, 0.1623, 0.1483], ["O", "4a", 0.4393, 0.3802, 0.745], ["O", "4a", 0.4789, 0.3134, 0.0656]], "relaxed_in": "r²SCAN", "starting_structure": "a measured one from the Crystallography Open Database"}, "ground_state": {"method": "r²SCAN", "program": "dft", "energy_above_hull_meV_per_atom": 18, "magnetic_order": "none"}, "notes_on_the_results": {"notes": ["By Löwdin's projections, O1's p orbital along the axis of Vzz holds 1.49 electrons, and the two across it 1.83 each on average; O19's p orbital along the axis of Vzz holds 1.48 electrons, and the two across it 1.82 each on average; O7's p orbital along the axis of Vzz holds 1.49 electrons, and the two across it 1.83 each on average. These counts move charge from anions to cations, so they compare only between sites with like neighbours, and to about 0.03 electron. In our tests such counts followed large changes of a gradient, but not always those of about 10%.", "The remaining notes are on the crystal's structure and ground state.", "The crystal lies 18 meV per atom above another structure of this formula, a measured one (COD 4000621) in space group Cc too but with its atoms arranged differently."]}, "run_times": {"this_property": ["r²SCAN single point with electric field gradients (72 atoms, 45 k-points): 64 s on 16 vCPUs (AMD EPYC).", "r²SCAN single point (72 atoms, 45 k-points): 1.8 min on 16 vCPUs (AMD EPYC).", "Together these used 46 vCPU-minutes."]}}